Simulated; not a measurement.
{"formula": "C7H10OS4Si", "space_group": "P-1", "property": "effective masses", "method": {"name": "r²SCAN+rVV10 without spin–orbit coupling or phonons, as the bare bands' conductivity masses, averaged over each edge's carriers at 300 K", "program": "The DFT code and BoltzTraP2 26.3.1"}, "notes": ["A carrier's mass is the harmonic mean over directions.", "The distance to the next band is the least at one k-point, among the states within 0.1 eV of the edge.", "Coordinates of k are in the reciprocal axes of the conventional cell.", "The remaining notes are on the crystal's structure and ground state.", "In a crystal of molecules, the gap in r²SCAN+rVV10 was typically 35 to 45% narrower than by G₀W₀ in our tests."], "caution": "Some of these results are doubtful; see the notes after them.", "structure": {"cell": {"a": 6.021, "b": 8.48, "c": 11.602, "alpha": 68.16, "beta": 84.82, "gamma": 83.82}, "sites": [["H", "2i", 0.0533, 0.4386, 0.432], ["H", "2i", 0.0622, 0.3668, 0.1587], ["H", "2i", 0.0864, 0.0883, 0.3981], ["H", "2i", 0.2596, 0.7569, 0.7488], ["H", "2i", 0.3123, 0.3941, 0.5006], ["H", "2i", 0.2678, 0.7166, 0.6087], ["H", "2i", 0.3353, 0.3227, 0.1059], ["H", "2i", 0.3129, 0.0374, 0.4954], ["H", "2i", 0.2985, 0.5449, 0.7535], ["H", "2i", 0.3462, 0.0061, 0.3519], ["Si", "2i", 0.352, 0.3116, 0.317], ["C", "2i", 0.0732, 0.7268, 0.1285], ["C", "2i", 0.0886, 0.7526, 0.2362], ["C", "2i", 0.2336, 0.4435, 0.411], ["C", "2i", 0.2362, 0.3922, 0.1584], ["C", "2i", 0.2674, 0.0901, 0.3987], ["C", "2i", 0.2892, 0.0737, 0.8565], ["C", "2i", 0.339, 0.6759, 0.6997], ["O", "2i", 0.4616, 0.9829, 0.8735], ["S", "2i", 0.1284, 0.1197, 0.7252], ["S", "2i", 0.1637, 0.1797, 0.9552], ["S", "2i", 0.2702, 0.6142, 0.0613], ["S", "2i", 0.2977, 0.6667, 0.3425]], "relaxed_in": "r²SCAN+rVV10", "starting_structure": "a measured one from the Crystallography Open Database"}, "values": {"electron_mass_mₑ": 3.0, "electron_masses_by_direction_mₑ": {"at 13° from the normal to the ab plane": 1.8, "at 9° from [1−10]": 3.4, "at 18° from [110]": 6.8}, "electron_density_of_states_mass_mₑ": 4.4, "effective_density_of_conduction_states_at_300_K_per_cm3": 2.3e+20, "conduction_bottom_at": "near k = (−0.33, 0.41, 0.26)", "distance_to_the_next_conduction_band_eV": 0.05, "hole_mass_mₑ": 4.4, "hole_masses_by_direction_mₑ": {"at 5° from a": 1.7, "at 9° from c": 14, "at 4° from the normal to the ac plane": 28}, "hole_density_of_states_mass_mₑ": 5.5, "effective_density_of_valence_states_at_300_K_per_cm3": 3.2e+20, "valence_top_at": "zone-boundary point k = (0, 0.5, 0)", "distance_to_the_next_valence_band_eV": 0.01}, "ground_state": {"method": "r²SCAN+rVV10", "program": "dft", "energy_above_hull_meV_per_atom": 269, "magnetic_order": "none"}, "notes_on_the_results": {"notes": ["The remaining notes are on the crystal's structure and ground state.", "Its volume ends 6% smaller than in the measured structure from which it began. The calculation leaves out thermal and zero-point expansion."], "on_the_method": {"known_error": "We have no test on crystals of molecules or on bands as narrow as its holes', whose masses depend strongly on the functional, and whose real carriers often hop as small polarons."}}, "run_times": {"this_property": ["r²SCAN+rVV10 single point with band energies, 6 runs (46 atoms, 24 k-points): from 4 s (bands at 1 k-point) to 57 s (bands at 320 k-points) on 16 vCPUs, summing to 2.6 min.", "BoltzTraP2, band interpolation and Boltzmann transport (46 atoms, 7 bands, 519 irreducible k-points): 6 s on 4 vCPUs (AMD EPYC).", "Together these used 43 vCPU-minutes."]}}